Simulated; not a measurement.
{"formula": "CaMgMo2O8", "space_group": "I-4m2", "property": "Bader charges", "method": {"name": "r²SCAN, with Bader's analysis of the density", "program": "our DFT code", "known_error": "In our tests on over 100 crystals, our DFT code's and VASP's mean charges of an element differed by 0.01 e in the median, and by about 0.3 e at most, in perchlorates, where our DFT code's match a calculation with all the electrons."}, "notes": ["A Bader charge is not an oxidation state: in a salt it's usually smaller, and in an alloy it also counts how the atoms share the space.", "Our own script averages the atoms' charges, and gives any maximum of the density on a bond between two like atoms of a non-metal or metalloid to those atoms.", "The remaining notes are on the crystal's structure and ground state.", "In a wide-gap oxide of Ti, V, Nb, Ta, Mo or W, the gap in r²SCAN is typically 0 to 15% below the measured edge of absorption, by our tests."], "structure": {"cell": {"a": 7.093, "c": 6.541}, "sites": [["Ca", "2a", 0, 0, 0], ["Mg", "2c", 0, 0.5, 0.25], ["Mo", "2b", 0, 0, 0.5], ["Mo", "2d", 0, 0.5, 0.75], ["O", "8i", 0.2006, 0, 0.6622], ["O", "8i", 0.308, 0, 0.0804]], "relaxed_in": "r²SCAN", "starting_structure": "a calculated one from the Alexandria database"}, "values": {"mean_charges_e": {"Ca": 1.64, "Mg": 1.81, "Mo": 2.71, "O": -1.11}, "mean_basin_volumes_Å3": {"Ca": 11.1, "Mg": 5.5, "Mo": 10.7, "O": 15.8}}, "ground_state": {"method": "r²SCAN", "program": "our DFT code", "energy_above_hull_meV_per_atom": 102, "magnetic_order": "none"}, "run_times": {"this_property": ["Our DFT code, r²SCAN single point with Bader charges (12 atoms, 256 k-points): 17 s on 4 vCPUs (AMD EPYC)."]}}